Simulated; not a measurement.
{"pair": "Ga–Lu", "atomic_numbers": [31, 71], "series": ["Short-range repulsion between Ga and another atom", "Short-range repulsion between Lu and another atom"], "about": "The energy of two neutral atoms as they're pushed together, over that of the separate atoms in the same method. It sets how an ion scatters and slows in plasma etching, sputtering and implantation. Each value is that of the lowest electronic state found with the nuclei at rest. A real collision can be too fast to stay in that state, and can eject electrons, and in a solid the neighbours change the last few eV.", "method": "All-electron calculations in PySCF, spin-unrestricted, with scalar relativity (spin-free X2C), Gaussian nuclei, density fitting and no spin–orbit coupling. The basis is Dyall's uncontracted all-electron triple-zeta one, to which we added even-tempered diffuse functions, and d and f functions in its gaps. It has no counterpoise correction. Of the functionals, r²SCAN is the main one, and only ωB97M-V has a term for dispersion.", "search": "At each distance r²SCAN searched the spins and the numbers of filled σ, π, δ and φ orbitals, in the like double-zeta basis, with real orbitals and the symmetry C2v. It moved one electron at a time, tried the neighbouring distances' configurations and orbitals, and tried opposite spins on the two atoms. The other methods ranked up to twelve of its configurations within 2 eV of its lowest, in that basis. Its own lowest few and each of theirs were then run in the triple-zeta basis, where each method gives its lowest. They all start from r²SCAN's orbitals, so they can miss a state that it puts higher or lacks, as where Hartree–Fock would part the two spins further, or slide into another of the same symmetry. No solution's stability was tested, so one may be a saddle point, and too high. For each free atom, up to eight within 2 eV were run in every method. A d-block atom was also run from every high-spin filling of its s and d orbitals, and of their hybrids. Under about 100 eV, Hartree–Fock then made a like search of its own for the pair, and gives the lower of its two results. MP2 and CCSD(T) weren't run on that search's states.", "correlated_methods": "CCSD(T) is unrestricted MP2 in the triple-zeta basis, plus the difference between CCSD(T) and MP2 in the double-zeta one, without its highest empty orbitals. For the pair it's the lowest over the configurations that are lowest in r²SCAN, ωB97M-V or MP2. A run with an amplitude over 0.6 has broken down, and isn't counted, for the pair or for an atom. CCSD(T) also needs the same Hartree–Fock determinant in both bases. So under 100 eV it isn't given where a jump in the difference between their MP2 correlation energies suggests otherwise, as at about 0.2% of points. MP2 and CCSD(T) correlate the outer 36 of the 102 electrons, and are given only at distances where a gap still lies between those and the rest. In MP2 tests of four heavy pairs that freeze shallow shells, that raised the repulsion by up to 4% at 20 to 110 eV, and by up to 16% at a few eV.", "formulas": "ZBL, Kr–C and Molière aren't calculations of this pair. They're the general screened Coulomb formulas that simulators of sputtering and implantation use, with the last two on Firsov's screening length, as in SDTrimSP's manual (Mutzke et al., report IPP 2019-02).", "numerical_checks": "A sample of 89 pairs was searched again, about twice as widely. Atoms with open d shells are the hardest to search, and there is one such atom in 39 of those pairs, and two in 14. Of the sample's 1845 distances, the second search was over 0.05 eV lower at 5 (at worst by 0.08 eV, for Mg–La at 2.2 Å, or 4% of its energy of 2.11 eV), and the first at 4 (at worst by 0.12 eV, for Br–Zr at 2 Å, or 7.1% of its energy of -1.67 eV). At 24 test geometries of 12 pairs, a much finer grid, exact integrals on the same density, and dropping fewer nearly dependent functions each moved r²SCAN's repulsion by at most 0.004 eV, and at most 0.7%.", "lab_check": "This sort of pair hasn't been checked against measurements, which we have only for pairs of noble gases. Pairs of noble gases missed our check against 26 curves of 14 pairs, which were fitted to the scattering of fast beams between 1954 and 1974, and mostly come from one review (Leonas, Sov. Phys. Usp. 15, 266 (1973)). At the middles of those curves, from 0.4 to 78 eV, r²SCAN's closest approach is off by a mean 5.4% (the mark was 5%, the signed mean is +3.7% and the worst 13%), CCSD(T)'s by 5.4% and the ZBL formula's by 9.7%. In its changes between pairs, of a mean 0.61 Å, r²SCAN is off by 21% (the mark was a third), with the right sign in 219 of the 222 over 0.1 Å.", "doubts": ["Some of these results are doubtful; see the notes after them."], "free_atoms_in_r²SCAN": {"Ga": {"spin": 1, "highest_filled_level_eV": -3.18}, "Lu": {"spin": 1, "highest_filled_level_eV": -2.62}}, "energies_eV": [{"distance_Å": 0.35, "r²SCAN": 7764.6, "LDA": 7749.1, "PBE0": 7760.3, "ωB97M-V": 7765.2, "Hartree–Fock": 7761.0, "ZBL": 8586.1, "Kr–C": 7892.6, "Molière": 8897.9}, {"distance_Å": 0.4, "r²SCAN": 5221.1, "LDA": 5210.0, "PBE0": 5218.1, "ωB97M-V": 5222.1, "Hartree–Fock": 5216.2, "ZBL": 5929.5, "Kr–C": 5411.8, "Molière": 6379.9}, {"distance_Å": 0.45, "r²SCAN": 3643.6, "LDA": 3634.5, "PBE0": 3641.8, "ωB97M-V": 3645.2, "Hartree–Fock": 3641.2, "ZBL": 4210.1, "Kr–C": 3810.0, "Molière": 4673.0}, {"distance_Å": 0.5, "r²SCAN": 2612.8, "LDA": 2605.5, "PBE0": 2611.7, "ωB97M-V": 2614.8, "Hartree–Fock": 2612.1, "ZBL": 3057.5, "Kr–C": 2741.6, "Molière": 3476.8}, {"distance_Å": 0.6, "r²SCAN": 1400.8, "LDA": 1395.9, "PBE0": 1401.1, "ωB97M-V": 1403.6, "Hartree–Fock": 1403.1, "ZBL": 1699.3, "Kr–C": 1495.7, "Molière": 1989.7}, {"distance_Å": 0.7, "r²SCAN": 763.6, "LDA": 760.1, "PBE0": 764.1, "ωB97M-V": 765.9, "Hartree–Fock": 765.0, "ZBL": 995.5, "Kr–C": 860.5, "Molière": 1174.3}, {"distance_Å": 0.8, "r²SCAN": 437.1, "LDA": 434.7, "PBE0": 437.9, "ωB97M-V": 439.3, "Hartree–Fock": 438.7, "ZBL": 606.5, "Kr–C": 514.4, "Molière": 708.1}, {"distance_Å": 0.9, "r²SCAN": 263.9, "LDA": 261.7, "PBE0": 264.8, "ωB97M-V": 265.8, "Hartree–Fock": 266.1, "ZBL": 381.1, "Kr–C": 316.3, "Molière": 433.9}, {"distance_Å": 1.0, "r²SCAN": 164.4, "LDA": 162.4, "PBE0": 165.4, "ωB97M-V": 166.1, "Hartree–Fock": 168.0, "MP2": 163.7, "CCSD(T)": 165.2, "ZBL": 245.7, "Kr–C": 198.6, "Molière": 269.2}, {"distance_Å": 1.1, "r²SCAN": 104.3, "LDA": 102.5, "PBE0": 105.3, "ωB97M-V": 105.8, "Hartree–Fock": 108.4, "MP2": 103.8, "CCSD(T)": 105.2, "ZBL": 162.0, "Kr–C": 126.6, "Molière": 168.7}, {"distance_Å": 1.2, "r²SCAN": 66.9, "LDA": 65.31, "PBE0": 67.83, "ωB97M-V": 68.31, "Hartree–Fock": 71.06, "MP2": 66.55, "CCSD(T)": 67.91, "ZBL": 109.0, "Kr–C": 81.69, "Molière": 106.6}, {"distance_Å": 1.3, "r²SCAN": 43.37, "LDA": 41.99, "PBE0": 44.24, "ωB97M-V": 44.65, "Hartree–Fock": 47.2, "MP2": 43.14, "CCSD(T)": 44.38, "ZBL": 74.67, "Kr–C": 53.2, "Molière": 67.87}, {"distance_Å": 1.4, "r²SCAN": 28.43, "LDA": 27.26, "PBE0": 29.24, "ωB97M-V": 29.6, "Hartree–Fock": 31.86, "MP2": 28.3, "CCSD(T)": 29.41, "ZBL": 52.01, "Kr–C": 34.91, "Molière": 43.45}, {"distance_Å": 1.5, "r²SCAN": 18.86, "LDA": 17.83, "PBE0": 19.59, "ωB97M-V": 19.93, "Hartree–Fock": 21.85, "MP2": 18.8, "CCSD(T)": 19.78, "ZBL": 36.78, "Kr–C": 23.04, "Molière": 27.96}, {"distance_Å": 1.6, "r²SCAN": 12.44, "LDA": 11.54, "PBE0": 13.1, "ωB97M-V": 13.48, "Hartree–Fock": 15.19, "MP2": 12.64, "CCSD(T)": 13.35, "ZBL": 26.37, "Kr–C": 15.29, "Molière": 18.07}, {"distance_Å": 1.8, "r²SCAN": 5.172, "LDA": 4.478, "PBE0": 5.708, "ωB97M-V": 6.04, "Hartree–Fock": 7.495, "MP2": 5.498, "CCSD(T)": 5.928, "ZBL": 14.05, "Kr–C": 6.814, "Molière": 7.637}, {"distance_Å": 2.0, "r²SCAN": 1.49, "LDA": 0.783, "PBE0": 1.833, "ωB97M-V": 2.062, "Hartree–Fock": 3.283, "MP2": 1.805, "CCSD(T)": 1.904, "ZBL": 7.784, "Kr–C": 3.077, "Molière": 3.267}, {"distance_Å": 2.2, "r²SCAN": -0.508, "LDA": -1.104, "PBE0": -0.259, "ωB97M-V": 0.015, "Hartree–Fock": 0.957, "MP2": -0.243, "CCSD(T)": -0.203, "ZBL": 4.444, "Kr–C": 1.404, "Molière": 1.412}, {"distance_Å": 2.4, "r²SCAN": -1.442, "LDA": -1.957, "PBE0": -1.259, "ωB97M-V": -0.956, "Hartree–Fock": -0.302, "MP2": -1.044, "CCSD(T)": -1.195, "ZBL": 2.596, "Kr–C": 0.646, "Molière": 0.615}], "closest_approach": {"about": "The turning point of a head-on collision with that energy in the centre-of-mass frame, by interpolating each method's energies.", "values": [{"energy_eV": 1, "distance_Å": {"r²SCAN": 2.038, "LDA": 1.984, "PBE0": 2.064, "ωB97M-V": 2.086, "Hartree–Fock": 2.195, "MP2": 2.062, "CCSD(T)": 2.069, "ZBL": 2.771, "Kr–C": 2.287, "Molière": 2.283}, "formulas'_errors_in_%_of_r²SCAN's_distance": {"ZBL": 35.9, "Kr–C": 12.2, "Molière": 12.0}, "of_the_methods_but_Hartree–Fock": {"spread_in_%_of_r²SCAN's_distance": 5.0, "against_ZBL": "all stop the atoms closer together"}}, {"energy_eV": 3, "distance_Å": {"r²SCAN": 1.902, "LDA": 1.865, "PBE0": 1.926, "ωB97M-V": 1.94, "Hartree–Fock": 2.019, "MP2": 1.921, "CCSD(T)": 1.932, "ZBL": 2.346, "Kr–C": 2.006, "Molière": 2.02}, "formulas'_errors_in_%_of_r²SCAN's_distance": {"ZBL": 23.3, "Kr–C": 5.5, "Molière": 6.2}, "of_the_methods_but_Hartree–Fock": {"spread_in_%_of_r²SCAN's_distance": 3.9, "against_ZBL": "all stop the atoms closer together"}}, {"energy_eV": 10, "distance_Å": {"r²SCAN": 1.652, "LDA": 1.633, "PBE0": 1.667, "ωB97M-V": 1.677, "Hartree–Fock": 1.72, "MP2": 1.658, "CCSD(T)": 1.674, "ZBL": 1.914, "Kr–C": 1.705, "Molière": 1.737}, "formulas'_errors_in_%_of_r²SCAN's_distance": {"ZBL": 15.8, "Kr–C": 3.2, "Molière": 5.1}, "of_the_methods_but_Hartree–Fock": {"spread_in_%_of_r²SCAN's_distance": 2.7, "against_ZBL": "all stop the atoms closer together"}}, {"energy_eV": 30, "distance_Å": {"r²SCAN": 1.387, "LDA": 1.378, "PBE0": 1.394, "ωB97M-V": 1.397, "Hartree–Fock": 1.416, "MP2": 1.386, "CCSD(T)": 1.395, "ZBL": 1.561, "Kr–C": 1.436, "Molière": 1.484}, "formulas'_errors_in_%_of_r²SCAN's_distance": {"ZBL": 12.5, "Kr–C": 3.5, "Molière": 7.0}, "of_the_methods_but_Hartree–Fock": {"spread_in_%_of_r²SCAN's_distance": 1.4, "against_ZBL": "all stop the atoms closer together"}}, {"energy_eV": 100, "distance_Å": {"r²SCAN": 1.109, "LDA": 1.105, "PBE0": 1.112, "ωB97M-V": 1.113, "Hartree–Fock": 1.119, "MP2": 1.108, "CCSD(T)": 1.112, "ZBL": 1.222, "Kr–C": 1.154, "Molière": 1.214}, "formulas'_errors_in_%_of_r²SCAN's_distance": {"ZBL": 10.2, "Kr–C": 4.0, "Molière": 9.4}, "of_the_methods_but_Hartree–Fock": {"spread_in_%_of_r²SCAN's_distance": 0.7, "against_ZBL": "all stop the atoms closer together"}}, {"energy_eV": 300, "distance_Å": {"r²SCAN": 0.874, "LDA": 0.872, "PBE0": 0.874, "ωB97M-V": 0.875, "Hartree–Fock": 0.875, "ZBL": 0.954, "Kr–C": 0.911, "Molière": 0.977}, "formulas'_errors_in_%_of_r²SCAN's_distance": {"ZBL": 9.2, "Kr–C": 4.3, "Molière": 11.8}, "of_the_methods_but_Hartree–Fock": {"spread_in_%_of_r²SCAN's_distance": 0.3, "against_ZBL": "all stop the atoms closer together"}}, {"energy_eV": 1000, "distance_Å": {"r²SCAN": 0.655, "LDA": 0.654, "PBE0": 0.655, "ωB97M-V": 0.655, "Hartree–Fock": 0.655, "ZBL": 0.699, "Kr–C": 0.672, "Molière": 0.731}, "formulas'_errors_in_%_of_r²SCAN's_distance": {"ZBL": 6.8, "Kr–C": 2.6, "Molière": 11.7}, "of_the_methods_but_Hartree–Fock": {"spread_in_%_of_r²SCAN's_distance": 0.2, "against_ZBL": "all stop the atoms closer together"}}, {"energy_eV": 3000, "distance_Å": {"r²SCAN": 0.4789, "LDA": 0.4785, "PBE0": 0.4789, "ωB97M-V": 0.479, "Hartree–Fock": 0.4789, "ZBL": 0.503, "Kr–C": 0.486, "Molière": 0.526}, "formulas'_errors_in_%_of_r²SCAN's_distance": {"ZBL": 5.0, "Kr–C": 1.5, "Molière": 9.8}, "of_the_methods_but_Hartree–Fock": {"spread_in_%_of_r²SCAN's_distance": 0.1, "against_ZBL": "all stop the atoms closer together"}}]}, "momentum_transfer_cross_section": {"about": "The classical scattering integral of 1 − cos θ over the impact area, at that energy in the centre-of-mass frame, by our own quadrature. A calculated curve counts only where it's positive, so the pair's attraction is left out. The nuclear stopping is the energy that the moving atom loses to one at rest, integrated over the impact area, and so is that area times half its loss in a head-on collision. It's for the elements' mean masses, and leaves out electronic stopping.", "values": [{"energy_eV": 100, "area_Å²": {"r²SCAN": 4.45, "LDA": 4.41, "PBE0": 4.47, "ωB97M-V": 4.48, "Hartree–Fock": 4.55, "MP2": 4.44, "CCSD(T)": 4.47, "ZBL": 5.43, "Kr–C": 4.77, "Molière": 5.22}, "formulas'_errors_in_%_of_r²SCAN's_area": {"ZBL": 22.0, "Kr–C": 7.3, "Molière": 17.3}, "nuclear_stopping": {"Ga on Lu": {"energy_in_the_laboratory_eV": 140, "eV_Å²": {"r²SCAN": 254.0, "ZBL": 309.0}}, "Lu on Ga": {"energy_in_the_laboratory_eV": 351, "eV_Å²": {"r²SCAN": 636.0, "ZBL": 776.0}}}}, {"energy_eV": 300, "area_Å²": {"r²SCAN": 2.82, "LDA": 2.81, "PBE0": 2.83, "ωB97M-V": 2.83, "Hartree–Fock": 2.84, "ZBL": 3.37, "Kr–C": 3.06, "Molière": 3.47}, "formulas'_errors_in_%_of_r²SCAN's_area": {"ZBL": 19.4, "Kr–C": 8.5, "Molière": 23.0}, "nuclear_stopping": {"Ga on Lu": {"energy_in_the_laboratory_eV": 420, "eV_Å²": {"r²SCAN": 483.0, "ZBL": 577.0}}, "Lu on Ga": {"energy_in_the_laboratory_eV": 1053, "eV_Å²": {"r²SCAN": 1210.0, "ZBL": 1450.0}}}}, {"energy_eV": 1000, "area_Å²": {"r²SCAN": 1.61, "LDA": 1.61, "PBE0": 1.61, "ωB97M-V": 1.61, "Hartree–Fock": 1.61, "ZBL": 1.87, "Kr–C": 1.73, "Molière": 2.03}, "formulas'_errors_in_%_of_r²SCAN's_area": {"ZBL": 16.3, "Kr–C": 7.3, "Molière": 26.1}, "nuclear_stopping": {"Ga on Lu": {"energy_in_the_laboratory_eV": 1398, "eV_Å²": {"r²SCAN": 918.0, "ZBL": 1070.0}}, "Lu on Ga": {"energy_in_the_laboratory_eV": 3509, "eV_Å²": {"r²SCAN": 2300.0, "ZBL": 2680.0}}}}, {"energy_eV": 3000, "area_Å²": {"r²SCAN": 0.906, "LDA": 0.904, "PBE0": 0.905, "ωB97M-V": 0.906, "Hartree–Fock": 0.905, "ZBL": 1.01, "Kr–C": 0.939, "Molière": 1.11}, "formulas'_errors_in_%_of_r²SCAN's_area": {"ZBL": 11.4, "Kr–C": 3.7, "Molière": 22.8}, "nuclear_stopping": {"Ga on Lu": {"energy_in_the_laboratory_eV": 4195, "eV_Å²": {"r²SCAN": 1550.0, "ZBL": 1730.0}}, "Lu on Ga": {"energy_in_the_laboratory_eV": 10528, "eV_Å²": {"r²SCAN": 3890.0, "ZBL": 4330.0}}}}]}, "electronic_states": {"about": "In r²SCAN. The screening is the energy as a share of the bare nuclei's repulsion. The spin is the excess of electrons with one spin over those with the other, or 2S. Where S² is well over S(S + 1), the determinant mixes several spin states, and its spin needn't be the true ground state's. Other methods' spins are given where their lowest configuration's differs. A dipole is positive if the second atom's end is. The next configuration's energy is over the lowest's, and is given only where one that was run lies within 1 eV. It has to differ in its numbers of σ, π, δ or φ electrons, or of doubly filled orbitals.", "values": [{"distance_Å": 0.35, "screening": 0.0857, "electrons": "36 σ, 42 π, 20 δ, 4 φ", "spin": 2, "S²": 2.3, "highest_filled_level_eV": -5.32, "dipole_D": -0.24, "next_configuration_eV": 0.11, "starts_tried": 16}, {"distance_Å": 0.4, "screening": 0.0659, "electrons": "36 σ, 42 π, 20 δ, 4 φ", "spin": 2, "S²": 2.04, "highest_filled_level_eV": -6.83, "dipole_D": 2.88, "starts_tried": 11}, {"distance_Å": 0.45, "screening": 0.0517, "electrons": "36 σ, 42 π, 20 δ, 4 φ", "spin": 2, "S²": 2.01, "highest_filled_level_eV": -6.9, "dipole_D": 2.25, "starts_tried": 17}, {"distance_Å": 0.5, "screening": 0.0412, "electrons": "36 σ, 42 π, 20 δ, 4 φ", "spin": 2, "S²": 2.01, "highest_filled_level_eV": -5.74, "dipole_D": 1.59, "starts_tried": 21}, {"distance_Å": 0.6, "screening": 0.0265, "electrons": "37 σ, 42 π, 19 δ, 4 φ", "spin": 4, "S²": 6.01, "highest_filled_level_eV": -4.14, "dipole_D": 2.85, "next_configuration_eV": 0.73, "starts_tried": 26}, {"distance_Å": 0.7, "screening": 0.0169, "electrons": "38 σ, 42 π, 18 δ, 4 φ", "spin": 4, "S²": 6.02, "highest_filled_level_eV": -4.49, "dipole_D": 4.47, "starts_tried": 19}, {"distance_Å": 0.8, "screening": 0.011, "electrons": "38 σ, 42 π, 18 δ, 4 φ", "spin": 4, "S²": 6.01, "highest_filled_level_eV": -4.07, "dipole_D": 3.97, "next_configuration_eV": 0.67, "starts_tried": 20}, {"distance_Å": 0.9, "screening": 0.00749, "electrons": "38 σ, 43 π, 17 δ, 4 φ", "spin": 2, "S²": 2.01, "highest_filled_level_eV": -3.71, "dipole_D": 5.09, "spin_in_other_methods": {"LDA": 0, "PBE0": 4, "ωB97M-V": 0, "Hartree–Fock": 4}, "next_configuration_eV": 0.07, "starts_tried": 22}, {"distance_Å": 1.0, "screening": 0.00519, "electrons": "38 σ, 44 π, 16 δ, 4 φ", "spin": 0, "S²": 0.0, "highest_filled_level_eV": -3.99, "dipole_D": 6.17, "spin_in_other_methods": {"Hartree–Fock": 4}, "next_configuration_eV": 0.35, "starts_tried": 17}, {"distance_Å": 1.1, "screening": 0.00362, "electrons": "38 σ, 44 π, 16 δ, 4 φ", "spin": 0, "S²": 0.0, "highest_filled_level_eV": -3.84, "dipole_D": 6.33, "spin_in_other_methods": {"Hartree–Fock": 4}, "next_configuration_eV": 0.51, "starts_tried": 16}, {"distance_Å": 1.2, "screening": 0.00253, "electrons": "38 σ, 44 π, 16 δ, 4 φ", "spin": 0, "S²": 0.0, "highest_filled_level_eV": -3.72, "dipole_D": 6.38, "spin_in_other_methods": {"Hartree–Fock": 2}, "next_configuration_eV": 0.47, "starts_tried": 15}, {"distance_Å": 1.3, "screening": 0.00178, "electrons": "38 σ, 44 π, 16 δ, 4 φ", "spin": 0, "S²": 0.0, "highest_filled_level_eV": -3.61, "dipole_D": 6.38, "spin_in_other_methods": {"Hartree–Fock": 2}, "next_configuration_eV": 0.35, "starts_tried": 18}, {"distance_Å": 1.4, "screening": 0.00126, "electrons": "38 σ, 44 π, 16 δ, 4 φ", "spin": 0, "S²": 0.0, "highest_filled_level_eV": -3.49, "dipole_D": 6.37, "spin_in_other_methods": {"Hartree–Fock": 2}, "next_configuration_eV": 0.18, "starts_tried": 18}, {"distance_Å": 1.5, "screening": 0.000893, "electrons": "39 σ, 43 π, 16 δ, 4 φ", "spin": 2, "S²": 2.02, "highest_filled_level_eV": -4.08, "dipole_D": 2.74, "spin_in_other_methods": {"ωB97M-V": 0, "MP2": 0, "CCSD(T)": 0}, "next_configuration_eV": 0.01, "starts_tried": 19}, {"distance_Å": 1.6, "screening": 0.000628, "electrons": "39 σ, 43 π, 16 δ, 4 φ", "spin": 2, "S²": 2.02, "highest_filled_level_eV": -4.03, "dipole_D": 2.67, "spin_in_other_methods": {"MP2": 0}, "next_configuration_eV": 0.23, "starts_tried": 20}, {"distance_Å": 1.8, "screening": 0.000294, "electrons": "39 σ, 43 π, 16 δ, 4 φ", "spin": 2, "S²": 2.02, "highest_filled_level_eV": -3.67, "dipole_D": 2.72, "next_configuration_eV": 0.23, "starts_tried": 19}, {"distance_Å": 2.0, "screening": 9.41e-05, "electrons": "40 σ, 42 π, 16 δ, 4 φ", "spin": 2, "S²": 2.27, "highest_filled_level_eV": -4.2, "dipole_D": 0.92, "next_configuration_eV": 0.27, "starts_tried": 21}, {"distance_Å": 2.2, "screening": -3.52e-05, "electrons": "40 σ, 42 π, 16 δ, 4 φ", "spin": 2, "S²": 2.23, "highest_filled_level_eV": -4.33, "dipole_D": 1.46, "next_configuration_eV": 0.68, "starts_tried": 20}, {"distance_Å": 2.4, "screening": -0.000109, "electrons": "40 σ, 42 π, 16 δ, 4 φ", "spin": 2, "S²": 2.18, "highest_filled_level_eV": -4.32, "dipole_D": 1.84, "next_configuration_eV": 0.83, "starts_tried": 18}]}, "convergence_with_the_basis": [{"distance_Å": 0.5, "r²SCAN_eV": {"double_zeta": 2650.2, "triple_zeta": 2612.8, "quadruple_zeta": 2607.3}, "triple_over_quadruple_in_%": 0.2}, {"distance_Å": 0.9, "r²SCAN_eV": {"double_zeta": 267.1, "triple_zeta": 263.9, "quadruple_zeta": 262.9}, "triple_over_quadruple_in_%": 0.3}, {"distance_Å": 1.4, "r²SCAN_eV": {"double_zeta": 28.43, "triple_zeta": 28.43, "quadruple_zeta": 28.27}, "triple_over_quadruple_in_%": 0.6}, {"distance_Å": 1.8, "r²SCAN_eV": {"double_zeta": 5.168, "triple_zeta": 5.172, "quadruple_zeta": 5.159}, "triple_over_quadruple_in_%": 0.3}], "against_VASP": {"about": "How close VASP's PAW files can come. These are other runs than those above: r²SCAN without spin and with Fermi smearing of 0.3 eV, for the pair and its atoms, so that both codes treat spin and occupations alike. The values are free energies. VASP had its PBE-made files, a cubic box of 11 Å and the stated cutoff. Its error is against PySCF with all electrons, and includes those of its frozen cores, its overlapping spheres, its cutoff and its box, and that of PySCF's basis. The box's reached 3.5% in tests with Cs, at 3 eV. VASP's error is given as a percentage only where the all-electron repulsion is over 3 eV. A null is a run that didn't converge or finish, as VASP's may not where its spheres overlap far.", "values": [{"distance_Å": 1.0, "all_electrons_eV": 164.7, "VASP_eV": {"Ga and Lu_3 at 400 eV": 66.18, "Ga_d and Lu at 400 eV": 235.2, "Ga_sv_GW and Lu at 900 eV": 363.5}, "error_in_%": {"Ga and Lu_3 at 400 eV": -59.8, "Ga_d and Lu at 400 eV": 42.8, "Ga_sv_GW and Lu at 900 eV": 120.7}}, {"distance_Å": 1.1, "all_electrons_eV": 104.6, "VASP_eV": {"Ga and Lu_3 at 400 eV": 45.14, "Ga_d and Lu at 400 eV": 139.1, "Ga_sv_GW and Lu at 900 eV": 211.4}, "error_in_%": {"Ga and Lu_3 at 400 eV": -56.8, "Ga_d and Lu at 400 eV": 33.0, "Ga_sv_GW and Lu at 900 eV": 102.1}}, {"distance_Å": 1.2, "all_electrons_eV": 67.18, "VASP_eV": {"Ga and Lu_3 at 400 eV": 30.99, "Ga_d and Lu at 400 eV": 84.05, "Ga_sv_GW and Lu at 900 eV": 121.8}, "error_in_%": {"Ga and Lu_3 at 400 eV": -53.9, "Ga_d and Lu at 400 eV": 25.1, "Ga_sv_GW and Lu at 900 eV": 81.4}}, {"distance_Å": 1.3, "all_electrons_eV": 43.6, "VASP_eV": {"Ga and Lu_3 at 400 eV": 21.71, "Ga_d and Lu at 400 eV": 51.96, "Ga_sv_GW and Lu at 900 eV": 69.86}, "error_in_%": {"Ga and Lu_3 at 400 eV": -50.2, "Ga_d and Lu at 400 eV": 19.2, "Ga_sv_GW and Lu at 900 eV": 60.2}}, {"distance_Å": 1.4, "all_electrons_eV": 28.59, "VASP_eV": {"Ga and Lu_3 at 400 eV": 15.67, "Ga_d and Lu at 400 eV": 32.81, "Ga_sv_GW and Lu at 900 eV": 40.24}, "error_in_%": {"Ga and Lu_3 at 400 eV": -45.2, "Ga_d and Lu at 400 eV": 14.8, "Ga_sv_GW and Lu at 900 eV": 40.7}}, {"distance_Å": 1.5, "all_electrons_eV": 18.92, "VASP_eV": {"Ga and Lu_3 at 400 eV": 11.61, "Ga_d and Lu at 400 eV": 21.16, "Ga_sv_GW and Lu at 900 eV": 23.68}, "error_in_%": {"Ga and Lu_3 at 400 eV": -38.6, "Ga_d and Lu at 400 eV": 11.8, "Ga_sv_GW and Lu at 900 eV": 25.1}}, {"distance_Å": 1.6, "all_electrons_eV": 12.58, "VASP_eV": {"Ga and Lu_3 at 400 eV": 8.679, "Ga_d and Lu at 400 eV": 13.86, "Ga_sv_GW and Lu at 900 eV": 14.43}, "error_in_%": {"Ga and Lu_3 at 400 eV": -31.0, "Ga_d and Lu at 400 eV": 10.2, "Ga_sv_GW and Lu at 900 eV": 14.7}}, {"distance_Å": 1.8, "all_electrons_eV": 5.387, "VASP_eV": {"Ga and Lu_3 at 400 eV": 4.535, "Ga_d and Lu at 400 eV": 5.876, "Ga_sv_GW and Lu at 900 eV": 5.725}, "error_in_%": {"Ga and Lu_3 at 400 eV": -15.8, "Ga_d and Lu at 400 eV": 9.1, "Ga_sv_GW and Lu at 900 eV": 6.3}}, {"distance_Å": 2.0, "all_electrons_eV": 1.872, "VASP_eV": {"Ga and Lu_3 at 400 eV": 1.768, "Ga_d and Lu at 400 eV": 2.039, "Ga_sv_GW and Lu at 900 eV": 1.974}}, {"distance_Å": 2.2, "all_electrons_eV": 0.054, "VASP_eV": {"Ga and Lu_3 at 400 eV": 0.052, "Ga_d and Lu at 400 eV": 0.123, "Ga_sv_GW and Lu at 900 eV": 0.105}}, {"distance_Å": 2.4, "all_electrons_eV": -0.868, "VASP_eV": {"Ga and Lu_3 at 400 eV": -0.868, "Ga_d and Lu at 400 eV": -0.824, "Ga_sv_GW and Lu at 900 eV": -0.826}}]}, "notes_on_the_results": {"doubts": ["At 1.8 Å a coupled-cluster amplitude is over 0.25, so one determinant describes the pair poorly, and MP2 and CCSD(T) are less sure there."]}, "run_times": ["a free atom's levels in PySCF, in r²SCAN and then Hartree–Fock, to choose its frozen core, 2 runs (1 atoms): 3 to 18 s each on 16 vCPUs (AMD EPYC).", "all-electron runs of a free atom in PySCF: a search of its configurations in r²SCAN, and then LDA, PBE0, ωB97M-V, Hartree–Fock, MP2 and CCSD(T), 2 runs (1 atoms): 23 to 147 s each on 16 vCPUs (AMD EPYC).", "all-electron runs of the pair at each distance in PySCF: a search of its configurations in r²SCAN, and then LDA, PBE0, ωB97M-V, Hartree–Fock, MP2 and CCSD(T) (2 atoms): 14,983 s on 32 vCPUs (Intel Xeon).", "a search of the pair's configurations, in all-electron Hartree–Fock in PySCF (2 atoms): 5,677 s on 32 vCPUs (Intel Xeon).", "all-electron runs of a free atom in PySCF, from each high-spin filling of its s and d orbitals: r²SCAN, LDA, PBE0, ωB97M-V, Hartree–Fock, MP2 and CCSD(T) (1 atoms): 289 s on 16 vCPUs (Intel Xeon).", "all-electron r²SCAN single points without spin in PySCF, of the pair and its atoms (2 atoms): 303 s on 16 vCPUs (Intel Xeon)."]}